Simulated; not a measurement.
{"formula": "V3Al2C", "space_group": "P4_132", "property": "optical response and colour of a metal", "method": {"name": "r²SCAN", "program": "dft", "known_error": "In our tests on 21 metals, its reflectance near 633 nm missed the measured one by 4 percentage points in the median, but by 19 to 28 in copper, TiN and AuAl₂, and in an earlier test by 38 in VN."}, "notes": ["The spectrum is that of independent particles, without local fields or spin–orbit coupling. The free electrons' damping isn't calculated, but taken as 0.1 eV. The transitions between bands are smeared by 0.1 eV, and their lifetimes, which would smooth peaks and dips, are left out.", "A reflectance is a flat surface's at normal incidence, and the colour is that of its mirror reflection in daylight. They and ε are means over polarisations. The film is free-standing and has that mean ε, and the sunlight is AM1.5G. The sphere is far smaller than the wavelength, and a value for a range is a mean over photon energy.", "The lowest plasmon is taken as the first energy at which ε₁ rises through zero with an ε₂ under 2, or under 5 if that zero is sharp. The strongest peak of energy loss can lie far higher. Over 8 eV ε₁ often grazes zero, so the plasmon can be many eV wide, and another zero could have counted. Its energy hasn't been tested against measurement."], "values": {"unscreened_plasma_energy_of_free_electrons_eV": 2.03, "lowest_plasmon_eV": 19.48, "interband_onset_eV": null, "reflectance_percent": {"450 nm": 49, "550 nm": 48, "633 nm": 51, "650 nm": 51}, "permittivity_at_633_nm": {"ε1": 2.7, "ε2": 19}, "interband_ε2": {"0.5 eV": 47, "0.75 eV": 38, "1 eV": 43, "1.25 eV": 37, "1.5 eV": 28, "2 eV": 19, "3 eV": 16, "5 eV": 12}, "colour_CIELAB": {"L*": 76, "a*": 1, "b*": 0, "C*": 1}, "sunlight_absorbed_by_an_opaque_piece_percent": 45, "daylight_through_a_10_nm_film_percent": 25, "absorption_of_a_small_sphere_in_water_um2_per_um3": {"400 to 700 nm": 13, "700 to 1350 nm": 4.7}, "mean_interband_ε2_from_800_to_2500_nm": 38}, "structure": {"cell": {"a": 6.639}, "sites": [["V", "12d", 0.125, 0.207, 0.457], ["Al", "8c", 0.0683, 0.0683, 0.0683], ["C", "4a", 0.375, 0.375, 0.375]], "relaxed_in": "r²SCAN", "starting_structure": "a guess, made by putting other elements into another crystal's structure, and relaxing or resizing it with learned potentials"}, "ground_state": {"method": "r²SCAN", "program": "dft", "energy_above_hull_meV_per_atom": 39, "magnetic_order": "none"}, "notes_on_the_results": {"notes": ["The mean ε₁ first rises through zero at 0.57 eV, but with an ε₂ of 46 that is too damped to count as a plasmon. The lowest zero that is sharp, or has little loss, is the plasmon at 19.48 eV.", "Up to 8 eV, the mean ε₂ of the transitions between bands has a local peak of 13 at 5.6 eV. It is already over 1 at 0.3 eV, the lowest energy that is looked at, so no onset is given. A clear window, in which it stays under 1 just above the plasmon, is looked for only where the plasmon lies under 5 eV.", "Between 0.5 and 5 eV, a small sphere of it in water absorbs with its most prominent peak at 4.04 eV, where its cross-section for each volume is 35 μm² per μm³ and ε is 1.7 + 9.6i. The sphere's plasmon needs ε₁ near −3.5 and a small ε₂."]}, "run_times": {"this_property": ["r²SCAN single point with independent-particle optics (24 atoms, 256 k-points, 154 empty bands): 26 min on 4 vCPUs (AMD EPYC)."]}}